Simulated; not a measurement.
{"formula": "CuAlS2", "space_group": "I-42d", "property": "the gap in a hybrid made for molecules, with unscreened exchange at long range", "method": {"name": "a long-range corrected hybrid, starting from the crystal as relaxed in r²SCAN", "program": "dft", "settings": {"hybrid": "CAM-B3LYP"}, "run_in": "CAM-B3LYP", "as_run": ["The DFT code calculated the crystal as relaxed in r²SCAN, with no atom moved, in CAM-B3LYP, which has 19% exact exchange at short range and 65% at long range, with parameters fitted to molecules."], "in_general": "CAM-B3LYP (Yanai et al., 2004) and LC-ωPBE (Vydrov and Scuseria, 2006) lack a crystal's screening. Spin–orbit coupling and zero-point motion are left out. Allowing for those, in our tests CAM-B3LYP's gaps were 1 to 3 eV too wide in semiconductors and main-group oxides, and LC-ωPBE's 4 to 5, reaching 5 and 7 with partly filled d shells. CAM-B3LYP was within about 1 eV in alkali halides and alkaline-earth fluorides. The DFT code gives the levels and the moments. Our own scripts find the band edges, taking levels between the k-mesh's points from a like hybrid of shorter range."}, "notes": ["The DFT code calculated the crystal as relaxed in r²SCAN, with no atom moved, in CAM-B3LYP, which has 19% exact exchange at short range and 65% at long range, with parameters fitted to molecules."], "values": {"band_gap_by_CAM-B3LYP_in_eV": 6.11}, "structure": {"cell": {"a": 5.294, "c": 10.478}, "sites": [["Cu", "4a", 0, 0, 0], ["Al", "4b", 0, 0, 0.5], ["S", "8d", 0.2568, 0.25, 0.125]], "relaxed_in": "r²SCAN", "starting_structure": "a measured one from the Crystallography Open Database"}, "notes_on_the_results": {"notes": ["Band gap (CAM-B3LYP): 6.11 eV, direct, at Γ. r²SCAN's own gap is 2.28 eV, and direct."]}, "run_times": {"this_calculation": ["CAM-B3LYP single point (8 atoms, 75 k-points): 14 s on 16 vCPUs (AMD EPYC).", "The DFT code, double-range-separated hybrid single point with band energies (8 atoms, 75 k-points, bands at 5 k-points): 30 s on 16 vCPUs (AMD EPYC).", "Together these used 12 vCPU-minutes."]}}